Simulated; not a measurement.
{"formula": "Hf2VZn", "space_group": "P4/mmm", "property": "relaxed structure and formation energy", "method": {"name": "r²SCAN", "program": "dft", "known_error": "On magnetic metals in our tests, it missed measured formation enthalpies by 0.08 eV per atom and volumes by 2% on average. Its competing phases and elements may have used any of our builds. Put on one zero, their energies agreed within 0.13 meV per atom in nine of ten, but about one magnetic run in fifty ended in another state."}, "notes": ["A learned potential took the relaxation's first steps, and DFT finished it. No distortion of lower symmetry was looked for, except any that an order of spins or orbitals brings, so the crystal may be unstable against one.", "The values with spin–orbit coupling rest on a further run, with no atom moved and the spins started along c. All the others leave it out.", "The hull is built from a list of measured and predicted phases of these elements, in the same method. Most of those were relaxed by a learned potential and then loosely by DFT, which in a few left the potential's cell as it was.", "In our tests the cohesive energies of 22 transition metals missed by 0.4 eV per atom on average, and a compound carries its elements' errors in proportion.", "The states at the Fermi level are averaged over about 0.1 eV.", "The formation energy is relative to hcp Hf, bcc V and hcp Zn.", "Our list of phases has no other structure of this formula, so none was compared.", "r²SCAN can give a metal moments that are too large, or that the real one lacks, and can choose the wrong order."], "values": {"formation_energy_eV_per_atom": -0.162, "energy_above_hull_meV_per_atom": 0, "cohesive_energy_eV_per_atom": 4.88, "band_gap_eV": 0.0, "states_at_fermi_level_per_eV_per_atom": 0.36, "unenhanced_sommerfeld_coefficient_mJ_per_K2_per_mol_of_atoms": 0.84, "density_g_per_cm3": 10.74, "volume_Å3_per_atom": 18.3, "magnetic_order": "antiferromagnetic", "kind_of_order_is_decided_in_this_method": true, "net_moment_μB_per_formula_unit": 0.0, "formation_energy_with_spin_orbit_eV_per_atom": -0.167, "band_gap_with_spin_orbit_eV": 0.0, "states_at_fermi_level_with_spin_orbit_per_eV_per_atom": 0.36, "dimensions_of_bonding": 3, "is_polar": false, "nearest_neighbours_Å": {"Hf–Zn": 2.87, "Hf–V": 2.88}, "neighbours": {"Hf": "4 Zn at 2.87 Å, 4 V at 2.88 Å and 6 Hf (4 at 3.31, 1 at 3.32 and 1 at 3.37 Å)", "V": "8 Hf at 2.88 Å, 4 V at 3.31 Å and 2 Zn at 3.34 Å", "Zn": "8 Hf at 2.87 Å, 4 Zn at 3.31 Å and 2 V at 3.34 Å"}, "lowest_mixture_of_other_formulas": [{"formula": "Hf2Zn", "space_group": "I4/mmm", "share_of_atoms": 0.75, "formation_energy_eV_per_atom": -0.202, "structure_is_from": "the Materials Project"}, {"formula": "V", "share_of_atoms": 0.25}], "energy_above_that_mixture_meV_per_atom": -10}, "structure": {"cell": {"a": 3.309, "c": 6.686}, "sites": [["Hf", "2g", 0, 0, 0.2519], ["V", "1c", 0.5, 0.5, 0], ["Zn", "1d", 0.5, 0.5, 0.5]], "relaxed_in": "r²SCAN", "before_relaxation": {"source": "a calculated one from the Alexandria database", "space_group": "P4/mmm", "cell": {"a": 3.305, "c": 6.672}, "sites": [["Hf", "2g", 0, 0, 0.2429], ["V", "1c", 0.5, 0.5, 0], ["Zn", "1d", 0.5, 0.5, 0.5]]}}, "run_times": {"relaxation_and_ground_state": ["The learned potential PET-OMat, first guess at the structure, which DFT may not use (4 atoms): 9 s on 4 vCPUs (AMD EPYC).", "r²SCAN single point, 11 runs: from 5 s (4 atoms, 512 k-points, spin-polarised, light settings) to 34 s (16 atoms, 128 k-points, spin-polarised, light settings) on 4 vCPUs (AMD EPYC), summing to 2.3 min.", "r²SCAN single point, 2 runs (8 atoms, 1,568 k-points, spin-polarised): 24 to 25 s each on 16 vCPUs (AMD EPYC).", "r²SCAN relaxation (4 atoms, 512 k-points, spin-polarised, 5 steps): 21 s on 4 vCPUs (AMD EPYC).", "r²SCAN relaxation, 4 runs (spin-polarised): from 12 s (8 atoms, 256 k-points, 5 steps) to 34 s (4 atoms, 2,744 k-points, 4 steps) on 16 vCPUs (AMD EPYC), summing to 89 s.", "r²SCAN single point with band energies (8 atoms, 1,568 k-points, bands at 157 k-points, spin-polarised): 20 s on 16 vCPUs (AMD EPYC).", "r²SCAN single point with density of states (8 atoms, 108 k-points, 864-point k-mesh for the density of states, spin-polarised): 30 s on 4 vCPUs (AMD EPYC).", "r²SCAN+SOC single point with density of states (8 atoms, 108 k-points, 864-point k-mesh for the density of states): 29 s on 16 vCPUs (AMD EPYC).", "Together these used 63 vCPU-minutes."]}}